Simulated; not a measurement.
{"formula": "Sr2AgO3", "space_group": "Immm", "property": "orbital make-up of the electronic states", "method": {"name": "r²SCAN, with Löwdin's projections of the states", "program": "our DFT code", "known_error": "In our tests on 61 crystals, our DFT code and VASP agreed within 0.05 eV on a centre and 1 point on a share nine times in ten, but another choice of orbitals often changes a share by 10 to 60% of itself, and typically moves a centre by 0.1 eV, or by 0.3 for an early metal's d and 0.7 for a metal's p."}, "notes": ["Our DFT code projects the states on free atoms' orbitals, made orthogonal by Löwdin's method, and our own script averages over energy, so counts and shares are approximate.", "A shell's centre is the mean energy of the middle 80% of its filled states, over all its element's atoms, and its marks are the means around their 10% and 90% points. Its count includes its share of the bonds, so a formally empty shell has one too.", "What a shell has below the lowest energy that is counted, as in the 2s bands of N, O and F, is left out, so its count can be short.", "Energies are from the Fermi level, and states are counted down to −12 eV. A shell may have gaps between its marks, so its centre is a mean and needn't be a level. Weight in a distant band can pull a mark far out, and the centre too.", "Densities of states are of both spins, and are converged to about 5%, except beside narrow peaks and in dips. Those at the Fermi level are averaged over about 0.1 eV, so beside a steep edge they take in its tail.", "The rest of the states lies in shells that aren't named, such as most elements' outer s, or in no orbital, as between the atoms. Most metals' empty p shells aren't projected on, so their neighbours' counts and shares take in part of that weight.", "The empty d shell of Sr is projected on for the shares, and not for the counts.", "The d shell of Sr is wide enough to take in part of the neighbours' states, so its weight at the Fermi level can be too high."], "caution": "The crystal's structure or ground state is in some doubt; see the notes after the results.", "values": {"filled_shells": {"Ag 4d": {"electrons_per_atom": 9.4, "centre_eV": -4.96, "lower_mark_eV": -6.1, "upper_mark_eV": -2.3}, "O 2p": {"electrons_per_atom": 5.2, "centre_eV": -3.07, "lower_mark_eV": -5.6, "upper_mark_eV": -1.9}}, "states_at_the_fermi_level_per_eV_per_atom": 0.1, "mean_states_per_eV_per_atom_in_ranges_from_the_fermi_level": {"−1.5 to 0 eV": 0.098, "−0.3 to 0 eV": 0.095, "0 to 0.3 eV": 0.11, "0 to 1.5 eV": 0.11}, "shares_at_the_fermi_level_percent": {"O 2p": 56, "Ag 4d": 35, "Sr 4d": 3, "the rest": 6}, "states_at_the_fermi_level_per_eV_per_atom_of_its_element": {"Ag 4d": 0.22, "Sr 4d": 0.009, "O 2p": 0.12}}, "structure": {"cell": {"a": 3.466, "b": 4.157, "c": 13.043}, "sites": [["Ag", "2a", 0, 0, 0], ["Sr", "4i", 0, 0, 0.3511], ["O", "2d", 0.5, 0, 0.5], ["O", "4i", 0, 0, 0.1634]], "relaxed_in": "r²SCAN", "starting_structure": "a calculated one, made by putting other elements into a structure from the Materials Project or the Crystallography Open Database and relaxing it with the learned potential PET-OMat"}, "ground_state": {"method": "r²SCAN", "program": "our DFT code", "energy_above_hull_meV_per_atom": 0, "magnetic_order": "none"}, "notes_on_the_results": {"notes": ["Within 1.5 eV of the Fermi level the density of states, per eV and atom and averaged over about 0.1 eV, is highest (0.32) at +0.70 eV. It stays above half of that from +0.43 to +0.88 eV. Unaveraged, it is under 0.002, as in a gap or a very light band, from about +0.94 to +1.49 eV.", "The remaining notes are on the crystal's structure and ground state.", "By the formula's charges, there are holes on its Ag or its anions, which r²SCAN may spread too far. So the real crystal may have moments or a gap, as most other salts with such holes do in our calculations."]}, "run_times": {"this_property": ["Our DFT code, r²SCAN single point with density of states, 2 runs (6 atoms, 11×11×11 k-mesh, 20×20×20 k-mesh for the density of states): 22 to 23 s each on 16 vCPUs (AMD EPYC).", "Of these, the runs added for the analysis of the shells (methods run: r²SCAN) used 5.9 vCPU-minutes.", "Of these, the runs added for the analysis of the Fermi level (methods run: r²SCAN) used 6.1 vCPU-minutes.", "A calculation may also rest on runs that weren't added for it."]}}